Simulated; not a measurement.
{"series": "The ions of La(iPrCp)ₙ, in the gas", "what_changes": "the number of iPrCp ligands, n", "about": "These values are gathered from the members' own records, and the series may have further members that aren't given here. A pair of members is compared in the methods that have both. The methods disagree on it if two put it in opposite orders, each by more than any stated margin, and it's otherwise too close to tell if one is within that margin. Signs are counted likewise. A percentage is null where the mean size is within the margin. Agreement between methods doesn't show that they're right.", "quantities": [{"quantity": "the vertical ionisation energy, in eV", "methods_and_checks": ["Single points in PySCF, in a triple-zeta basis with diffuse functions (quadruple zeta for CCSD(T)), on ωB97X-D3(BJ) structures, with a shared spin–orbit shift and, unless the value is vertical, zero-point energy. A member may never have been made. The check that follows covers only the members that are marked as within it. On 24 measured vertical ionisation energies of transition metals' compounds (d⁰ and d¹⁰ halides and oxides, metallocenes and two carbonyls), ωB97M-V is off by a mean of 0.22 eV (2.3%), which passes the limit of 5% that was set beforehand, as do its trends."], "members": [{"member": "La(iPrCp)", "note": "The methods disagree on the spin of La(iPrCp): the triplet is lower in PBE0-D3(BJ) and r²SCAN-D4, by up to 0.03 eV. The relaxed La(iPrCp) is taken as the singlet in every method. The lowest state of La(iPrCp)⁺ at the neutral's structure differs from the neutral's by more than one electron's orbital, so a spectrum's first strong band may be another's. Its own record has more doubts.", "ωB97M-V": 4.73, "PBE0-D3(BJ)": 4.76, "r²SCAN-D4": 4.83, "B2GP-PLYP-D3(BJ)": 4.79, "CCSD(T)": 4.86}, {"member": "La(iPrCp)2", "ωB97M-V": 4.33, "PBE0-D3(BJ)": 4.42, "r²SCAN-D4": 4.51, "B2GP-PLYP-D3(BJ)": 4.38}, {"member": "La(iPrCp)3", "note": "La(iPrCp)3 has 1 further La–C contact at a bonding distance (3.19 Å). ωB97M-V lies 0.37 eV outside the other functionals' range for this value, so the main value is unsure. In smaller compounds of transition metals where it did so, CCSD(T) usually lay towards the others.", "ωB97M-V": 7.36, "PBE0-D3(BJ)": 6.91, "r²SCAN-D4": 6.74, "B2GP-PLYP-D3(BJ)": 6.98}], "agreement": {"margin": 0.05, "all methods": {"on_each_member's_sign": {"agree": 3, "disagree": 0}, "on_each_pair's_order": {"agree": 3, "disagree": 0}}, "PBE0-D3(BJ) against ωB97M-V": {"on_each_member's_sign": {"agree": 3, "disagree": 0}, "on_each_pair's_order": {"agree": 3, "disagree": 0}, "mean_difference": -0.11, "mean_absolute_difference_as_percent_of_the_mean_size": 3.5, "mean_absolute_difference_in_changes_between_members_as_percent_of_their_mean_size": 17.8}, "r²SCAN-D4 against ωB97M-V": {"on_each_member's_sign": {"agree": 3, "disagree": 0}, "on_each_pair's_order": {"agree": 3, "disagree": 0}, "mean_difference": -0.113, "mean_absolute_difference_as_percent_of_the_mean_size": 5.5, "mean_absolute_difference_in_changes_between_members_as_percent_of_their_mean_size": 26.4}, "B2GP-PLYP-D3(BJ) against ωB97M-V": {"on_each_member's_sign": {"agree": 3, "disagree": 0}, "on_each_pair's_order": {"agree": 3, "disagree": 0}, "mean_difference": -0.09, "mean_absolute_difference_as_percent_of_the_mean_size": 3.0, "mean_absolute_difference_in_changes_between_members_as_percent_of_their_mean_size": 14.5}}}, {"quantity": "the adiabatic ionisation energy, in eV", "methods_and_checks": ["Single points in PySCF, in a triple-zeta basis with diffuse functions (quadruple zeta for CCSD(T)), on ωB97X-D3(BJ) structures, with a shared spin–orbit shift and, unless the value is vertical, zero-point energy. A member may never have been made. Each ion has the lowest form that any start reached. Other isomers weren't searched for, and may lie lower. The check that follows covers only the members that are marked as within it. On 23 measured adiabatic ionisation energies of transition metals' compounds (small oxides, carbonyls, Cp compounds and three monofluorides), ωB97M-V is off by a mean of 0.22 eV (2.9%), which passes the limit of 5% that was set beforehand, as do its trends."], "members": [{"member": "La(iPrCp)", "note": "La(iPrCp)⁺ has 1 new La–C contact at a bonding distance (2.94 Å) and 2 new La–H contacts at a bonding distance (2.63, 2.67 Å). So this value isn't comparable with an intact ion's. The methods disagree on the spin of La(iPrCp): the triplet is lower in PBE0-D3(BJ) and r²SCAN-D4, by up to 0.03 eV. The relaxed La(iPrCp) is taken as the singlet in every method. In ωB97M-V, La(iPrCp) is a mixture of spins (⟨S²⟩ is 0.43, against 0.00 for a pure singlet), and no energy is corrected for that.", "ωB97M-V": 4.56, "PBE0-D3(BJ)": 4.55, "r²SCAN-D4": 4.61, "B2GP-PLYP-D3(BJ)": 4.55, "CCSD(T)": 4.63}, {"member": "La(iPrCp)2", "note": "La(iPrCp)2⁺ has 2 new La–C contacts at a bonding distance (3.05 Å) and 2 new La–H contacts at a bonding distance (2.70 Å). So this value isn't comparable with an intact ion's.", "ωB97M-V": 4.03, "PBE0-D3(BJ)": 4.14, "r²SCAN-D4": 4.22, "B2GP-PLYP-D3(BJ)": 4.04}, {"member": "La(iPrCp)3", "note": "La(iPrCp)3 has 1 further La–C contact at a bonding distance (3.19 Å).", "ωB97M-V": 7.01, "PBE0-D3(BJ)": 6.79, "r²SCAN-D4": 6.66, "B2GP-PLYP-D3(BJ)": 6.98}], "agreement": {"margin": 0.05, "all methods": {"on_each_member's_sign": {"agree": 3, "disagree": 0}, "on_each_pair's_order": {"agree": 3, "disagree": 0}}, "PBE0-D3(BJ) against ωB97M-V": {"on_each_member's_sign": {"agree": 3, "disagree": 0}, "on_each_pair's_order": {"agree": 3, "disagree": 0}, "mean_difference": -0.04, "mean_absolute_difference_as_percent_of_the_mean_size": 2.2, "mean_absolute_difference_in_changes_between_members_as_percent_of_their_mean_size": 11.1}, "r²SCAN-D4 against ωB97M-V": {"on_each_member's_sign": {"agree": 3, "disagree": 0}, "on_each_pair's_order": {"agree": 3, "disagree": 0}, "mean_difference": -0.0367, "mean_absolute_difference_as_percent_of_the_mean_size": 3.8, "mean_absolute_difference_in_changes_between_members_as_percent_of_their_mean_size": 18.1}, "B2GP-PLYP-D3(BJ) against ωB97M-V": {"on_each_member's_sign": {"agree": 3, "disagree": 0}, "on_each_pair's_order": {"agree": 3, "disagree": 0}, "mean_difference": -0.01, "mean_absolute_difference_as_percent_of_the_mean_size": 0.3, "mean_absolute_difference_in_changes_between_members_as_percent_of_their_mean_size": 1.3}}}, {"quantity": "the adiabatic electron affinity, in eV", "methods_and_checks": ["Single points in PySCF, in a triple-zeta basis with diffuse functions (quadruple zeta for CCSD(T)), on ωB97X-D3(BJ) structures, with a shared spin–orbit shift and, unless the value is vertical, zero-point energy. A member may never have been made. Each ion has the lowest form that any start reached. Other isomers weren't searched for, and may lie lower. The check that follows covers only the members that are marked as within it. On 36 measured adiabatic electron affinities of transition metals' compounds (mostly oxides and carbonyls, with only two halides), ωB97M-V is off by a mean of 0.20 eV (9.8%), which passes the limit of 12% that was set beforehand, as do its trends."], "members": [{"member": "La(iPrCp)", "note": "The methods disagree on the spin of La(iPrCp): the triplet is lower in PBE0-D3(BJ) and r²SCAN-D4, by up to 0.03 eV. The relaxed La(iPrCp) is taken as the singlet in every method. In ωB97M-V, La(iPrCp) is a mixture of spins (⟨S²⟩ is 0.43, against 0.00 for a pure singlet), and no energy is corrected for that. Its own record has more doubts.", "ωB97M-V": 0.55, "PBE0-D3(BJ)": 0.6, "r²SCAN-D4": 0.62, "B2GP-PLYP-D3(BJ)": 0.53, "CCSD(T)": 0.76}, {"member": "La(iPrCp)2", "note": "The triplet of La(iPrCp)2⁻ lies too close to its singlet to be sure of its spin. In ωB97M-V, La(iPrCp)2⁻ is a mixture of spins (⟨S²⟩ is 0.59, against 0.00 for a pure singlet), and no energy is corrected for that.", "ωB97M-V": 0.38, "PBE0-D3(BJ)": 0.45, "r²SCAN-D4": 0.5, "B2GP-PLYP-D3(BJ)": 0.41}, {"member": "La(iPrCp)3", "note": "La(iPrCp)3 has 1 further La–C contact at a bonding distance (3.19 Å). La(iPrCp)3⁻ has 1 stretched or broken La–C bond (4.11 Å). So this value isn't comparable with an intact ion's.", "ωB97M-V": 0.25, "PBE0-D3(BJ)": 0.4, "r²SCAN-D4": 0.52, "B2GP-PLYP-D3(BJ)": 0.32}], "agreement": {"margin": 0.05, "all methods": {"on_each_member's_sign": {"agree": 3, "disagree": 0}, "on_each_pair's_order": {"agree": 2, "disagree": 0, "too_close_to_tell": 1}}, "PBE0-D3(BJ) against ωB97M-V": {"on_each_member's_sign": {"agree": 3, "disagree": 0}, "on_each_pair's_order": {"agree": 2, "disagree": 0, "too_close_to_tell": 1}, "mean_difference": 0.09, "mean_absolute_difference_as_percent_of_the_mean_size": 22.9, "mean_absolute_difference_in_changes_between_members_as_percent_of_their_mean_size": 33.3}, "r²SCAN-D4 against ωB97M-V": {"on_each_member's_sign": {"agree": 3, "disagree": 0}, "on_each_pair's_order": {"agree": 2, "disagree": 0, "too_close_to_tell": 1}, "mean_difference": 0.153, "mean_absolute_difference_as_percent_of_the_mean_size": 39.0, "mean_absolute_difference_in_changes_between_members_as_percent_of_their_mean_size": 66.7}, "B2GP-PLYP-D3(BJ) against ωB97M-V": {"on_each_member's_sign": {"agree": 3, "disagree": 0}, "on_each_pair's_order": {"agree": 3, "disagree": 0}, "mean_difference": 0.0267, "mean_absolute_difference_as_percent_of_the_mean_size": 10.2, "mean_absolute_difference_in_changes_between_members_as_percent_of_their_mean_size": 30.0}}}, {"quantity": "the peak of the total cross section for ionisation by electrons, in Å²", "methods_and_checks": ["The binary-encounter-Bethe (BEB) model, on PySCF's Hartree–Fock orbitals with its threshold moved to DFT's ionisation energy, or on G₀W₀'s levels from ωB97X-D3(BJ). Both have core potentials beyond Ne. On 1 measured peak cross section of a transition metal's compound, BEB on Hartree–Fock's levels is off by 0.30 Å² (2.0%), but that is too few to judge."], "members": [{"member": "La(iPrCp)", "note": "The methods disagree on the spin of La(iPrCp): the triplet is lower in PBE0-D3(BJ) and r²SCAN-D4, by up to 0.03 eV. The relaxed La(iPrCp) is taken as the singlet in every method. In ωB97M-V, La(iPrCp) is a mixture of spins (⟨S²⟩ is 0.43, against 0.00 for a pure singlet), and no energy is corrected for that.", "BEB on Hartree–Fock's levels": 26.2, "BEB on G₀W₀'s levels": 29.9}, {"member": "La(iPrCp)2", "note": "Hartree–Fock settled in another electronic state than DFT's, so the sum on its levels is rougher than usual.", "BEB on Hartree–Fock's levels": 42.7, "BEB on G₀W₀'s levels": 51.2}, {"member": "La(iPrCp)3", "note": "La(iPrCp)3 has 1 further La–C contact at a bonding distance (3.19 Å).", "BEB on Hartree–Fock's levels": 60.3}], "agreement": {"BEB on G₀W₀'s levels against BEB on Hartree–Fock's levels": {"on_each_member's_sign": {"agree": 2, "disagree": 0}, "on_each_pair's_order": {"agree": 1, "disagree": 0}, "mean_difference": 6.1, "mean_absolute_difference_as_percent_of_the_mean_size": 17.7, "mean_absolute_difference_in_changes_between_members_as_percent_of_their_mean_size": 29.1}}}, {"quantity": "the mean static electronic polarisability, in Å³", "methods_and_checks": ["ωB97M-V without its VV10 term, in PySCF, with all electrons in x2c-TZVPPall and diffuse functions. The polarisability is the electronic part alone, from the dipole in small static fields. The check that follows covers only the members that are marked as within it. On 16 measured polarisabilities (of hydrides, halides, three metallocenes and OsO4), ωB97M-V is off by a mean of 0.31 Å³ (3.6%), which passes the limit of 6% that was set beforehand, as do its trends."], "members": [{"member": "La(iPrCp)", "note": "The methods disagree on the spin of La(iPrCp): the triplet is lower in PBE0-D3(BJ) and r²SCAN-D4, by up to 0.03 eV. The relaxed La(iPrCp) is taken as the singlet in every method. In ωB97M-V, La(iPrCp) is a mixture of spins (⟨S²⟩ is 0.43, against 0.00 for a pure singlet), and no energy is corrected for that.", "ωB97M-V": 42.5}, {"member": "La(iPrCp)2", "note": "It has no value, since the dipole didn't change linearly with the field."}, {"member": "La(iPrCp)3", "note": "La(iPrCp)3 has 1 further La–C contact at a bonding distance (3.19 Å).", "ωB97M-V": 45.3}]}]}